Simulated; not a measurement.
{"formula": "Pd3Au2Ga8", "space_group": "Cmmm", "property": "optical response and colour of a metal", "method": {"name": "r²SCAN", "program": "dft", "known_error": "In our tests on 21 metals, its reflectance near 633 nm missed the measured one by 4 percentage points in the median, but by 19 to 28 in copper, TiN and AuAl₂, and in an earlier test by 38 in VN."}, "notes": ["The spectrum is that of independent particles, without local fields or spin–orbit coupling. The free electrons' damping isn't calculated, but taken as 0.1 eV. The transitions between bands are smeared by 0.1 eV, and their lifetimes, which would smooth peaks and dips, are left out.", "A reflectance is a flat surface's at normal incidence, and the colour is that of its mirror reflection in daylight. They and ε are means over polarisations. The film is free-standing and has that mean ε, and the sunlight is AM1.5G. The sphere is far smaller than the wavelength, and a value for a range is a mean over photon energy.", "The lowest plasmon is taken as the first energy at which ε₁ rises through zero with an ε₂ under 2, or under 5 if that zero is sharp. The strongest peak of energy loss can lie far higher. Over 8 eV ε₁ often grazes zero, so the plasmon can be many eV wide, and another zero could have counted. Its energy hasn't been tested against measurement."], "structure": {"cell": {"a": 8.501, "b": 12.487, "c": 4.239}, "sites": [["Pd", "2a", 0, 0, 0], ["Pd", "4h", 0.2451, 0, 0.5], ["Au", "4i", 0, 0.2553, 0], ["Ga", "4j", 0, 0.1315, 0.5], ["Ga", "4j", 0, 0.3853, 0.5], ["Ga", "8p", 0.2442, 0.3771, 0]], "relaxed_in": "r²SCAN", "starting_structure": "a calculated one from the Alexandria database"}, "values": {"unscreened_plasma_energy_of_free_electrons_eV": 5.74, "least_unscreened_plasma_energy_over_polarisations_eV": 5.13, "polarisation_of_plasmon_and_onset": "along c", "lowest_plasmon_eV": 14.12, "interband_onset_eV": null, "reflectance_percent": {"450 nm": 66, "550 nm": 64, "633 nm": 64, "650 nm": 65}, "permittivity_at_633_nm": {"ε1": -9.2, "ε2": 22}, "interband_ε2": {"0.5 eV": 89, "0.75 eV": 73, "1 eV": 50, "1.25 eV": 32, "1.5 eV": 25, "2 eV": 21, "3 eV": 12, "5 eV": 5.3}, "plasmonic_quality_−ε1/ε2_at_633_nm": 0.42, "colour_CIELAB": {"L*": 84, "a*": 1, "b*": -1, "C*": 2}, "sunlight_absorbed_by_an_opaque_piece_percent": 29, "daylight_through_a_10_nm_film_percent": 20, "width_of_hyperbolic_range_eV": 0.0, "absorption_of_a_small_sphere_in_water_um2_per_um3": {"400 to 700 nm": 13, "700 to 1350 nm": 3.7}, "mean_interband_ε2_from_800_to_2500_nm": 51}, "ground_state": {"method": "r²SCAN", "program": "dft", "energy_above_hull_meV_per_atom": 56, "magnetic_order": "none"}, "notes_on_the_results": {"notes": ["The free electrons' plasma energy is 5.74 eV (5.1 along a, 5.9 along b and 6.2 along c). The plasmon is given for light polarised along c, where the crystal conducts best. With the transitions between bands, the lowest plasmon lies at 14.12 eV, where that polarisation's ε₁ rises through zero and ε₂, with the free electrons' part, is 1.0.", "For light polarised along c, the ε₂ of the transitions between bands is already over 1 at 0.3 eV, the lowest energy that is looked at, so no onset is given. A clear window, in which it stays under 1 just above the plasmon, is looked for only where the plasmon lies under 5 eV.", "At 633 nm, depending on the polarisation, it reflects 61% along a, 66% along b and 66% along c, a contrast of 5 points.", "The absorption of a small sphere of it in water has no strong, clear peak between 0.5 and 5 eV, but rises to 98 μm² per μm³ by 5 eV. The sphere's plasmon needs ε₁ near −3.5 and a small ε₂."]}, "run_times": {"this_property": ["r²SCAN single point with independent-particle optics (13 atoms, 250 k-points, 182 bands, k·p interpolation between the k-points): 2.9 min on 4 vCPUs (Intel Xeon)."]}}